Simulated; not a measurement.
{"material": "amorphous Sb₂₃As₁₇P₉Se₅₁", "nominal_atomic_percent": {"As": 17.0, "P": 9.0, "Sb": 23.0, "Se": 51.0}, "how_its_cells_were_made": "A learned potential (a NEP) cooled 6 melts of about 100 atoms (starting temperature 1200 K) at 0.7 K/ps, under 0.3 GPa, and another, PET-MAD, annealed them. VASP, in r²SCAN+rVV10 without spin, then relaxed each glass's atoms and volume at 0 K. The melts were cooled under a load, which was chosen to bring six trial glasses near their measured densities. So fast a quench leaves more disorder than a real glass has, and the composition may really crystallise or unmix.", "cells": 6, "density": {"method": "The volume that VASP's r²SCAN+rVV10 gave after the learned potential's quench.", "known_error": "It was about 4% under the measured density in 32 chalcogenide glasses and films.", "g_per_cm3": 4.83}, "thermal_conductivity": {"method": "Calculated by the harmonic theory of Allen and Feldman, in r²SCAN+rVV10 without spin, by our plane-wave PAW DFT code. That relaxed each cell's atoms again at its volume, to 0.003 eV/Å, and found its force constants by perturbation theory, at 300 eV and Γ. They were interpolated to 4×4×4 wavevectors, with the long-ranged forces of the Born charges. Those forces are left out in cells 3, 4 and 5, where the filled and empty levels at that k-point, which may be a defect's, lie within 0.5 eV, and the levels there are smeared by 0.05 eV. A mode's diffusivity sums its couplings to the others by the heat flux, and we gave that sum's delta function a Gaussian's standard deviation of 0.36 to 0.38 meV, which is four spacings of the lower half of the modes. The modes have Bose–Einstein statistics, and the structure is frozen at every temperature. Anharmonicity, the long free paths of sound waves, any electrons' heat and a film's interfaces are left out.", "known_error": "It usually reads low, and it failed its check on changes. For about 35 chalcogenide glasses and films at room temperature, it gave a median of about 0.75 of the measured value, and 0.6 to 1.15 for eight in ten. Most bulk selenides read about 0.7, as did Ge₂Sb₂Te₅, the best-measured film, while one laboratory's films and two Te-rich glasses mostly read high. It followed the changes among bulk Ge–Ga–Se glasses, but among like tellurides it did worse than assuming none. Other temperatures are unchecked, and many such glasses soften or crystallise below 600 K.", "numerical_tests": "In tests on about ten chalcogenide cells, another k-point moved the value at 300 K by up to 4%, and the recommended 500 eV by about 1% at most. Leaving out the Born charges' forces lowered it by 2 to 6%. VASP's force constants, with our own sum, gave 7% more in one cell. Twice the atoms moved GeSe₂'s by −1 ± 3%.", "cautions": ["Some of these results are doubtful; see the notes after them."], "at_300_k_w_per_m_k": 0.16, "its_standard_error_over_the_cells": 0.004, "by_cell_at_300_k_w_per_m_k": {"1": 0.149, "2": 0.172, "3": 0.148, "4": 0.152, "5": 0.163, "6": 0.172}, "thermal_diffusivity_at_300_k_mm2_per_s": 0.117, "by_temperature_w_per_m_k": {"100 K": 0.145, "150 K": 0.154, "200 K": 0.157, "250 K": 0.159, "300 K": 0.16, "400 K": 0.161, "500 K": 0.161, "600 K": 0.161}, "notes_on_the_results": {"cautions": ["In cell 2, some interpolated modes away from Γ are imaginary, and are left out."]}}, "minimum_thermal_conductivity": {"method": "Cahill and Pohl's formula, for comparison, with the speeds of sound from Voigt's averages of VASP's r²SCAN+rVV10 elastic constants. For those a learned potential proposed how the ions follow a strain.", "known_error": "It reads high. For about 35 chalcogenides, the value at 300 K was a median 1.3 times the measured one, and 1.1 to 2.1 for eight in ten. Such cells' Young's moduli average about 14% under the measured ones, so the speeds are probably a little low.", "longitudinal_and_transverse_speeds_km_per_s": [2.37, 1.28], "at_300_k_w_per_m_k": 0.29, "at_high_temperature_w_per_m_k": 0.29}, "thermodynamics": {"method": "Our harmonic sums over the same r²SCAN+rVV10 modes of our DFT code, at constant volume.", "known_error": "They weren't checked against measurements. They leave out anharmonicity, expansion, the glass transition and the configurational entropy.", "heat_capacity_j_per_g_k": {"100 K": 0.212, "150 K": 0.249, "200 K": 0.267, "250 K": 0.277, "300 K": 0.283, "400 K": 0.289, "500 K": 0.292, "600 K": 0.294}, "vibrational_entropy_at_300_k_j_per_k_and_mole_of_atoms": 42.0, "zero_point_energy_mev_per_atom": 26.0}, "vibrations": {"method": "Our sums over the same harmonic r²SCAN+rVV10 modes and Allen–Feldman diffusivities of our DFT code, with the cells pooled. A participation ratio is 1 where all atoms share a mode's energy equally.", "known_error": "They weren't checked against measurements. In four cells of various glasses, VASP's wavenumbers agreed within about 5 cm⁻¹ (root mean square). So small a cell describes the lowest band poorly, and overstates a localised mode's participation ratio.", "columns": ["per cent of the modes", "their mean diffusivity in mm²/s", "per cent of the conductivity at 300 K", "their mean participation ratio at Γ", "per cent of the infrared intensity at Γ, by the Born charges of cells 1, 2 and 6"], "by_wavenumber_per_cm": {"0 to 50": [16.7, 0.304, 45.5, 0.45, 4.6], "50 to 100": [27.8, 0.15, 37.2, 0.43, 14.8], "100 to 150": [15.0, 0.065, 8.6, 0.25, 19.6], "150 to 200": [14.6, 0.043, 5.3, 0.17, 32.5], "200 to 250": [14.6, 0.026, 3.1, 0.13, 15.7], "250 to 300": [4.7, 0.006, 0.2, 0.05, 4.6], "300 to 350": [2.8, 0.002, 0.0, 0.03, 2.6], "350 to 400": [2.2, 0.002, 0.0, 0.02, 2.6], "400 to 450": [1.5, 0.001, 0.0, 0.02, 2.8], "450 to 500": [0.2, 0.0, 0.0, 0.03, 0.2]}}, "dielectric_response": {"method": "Perturbation theory in r²SCAN+rVV10 by our DFT code, on one shifted k-point, with the ions' part from the harmonic modes at Γ. One soft mode can dominate that part in a cell, so these are medians over cells 1, 2 and 6.", "known_error": "These weren't checked against measurements, and defect levels in a quenched cell's gap can inflate them. In 99 chalcogenide cells the electronic constant was a median 6% above that of a method in VASP, and the static one 9%. In cells 1, 2 and 6, the program warned that the k-points may be too few for this response.", "electronic_dielectric_constant": 11.5, "static_dielectric_constant": 24.5, "mean_born_charges_e": {"As": 1.18, "P": 0.59, "Sb": 3.03, "Se": -1.93}}, "run_times": ["r²SCAN+rVV10 relaxation, perturbation theory with a field and Allen–Feldman sums in our DFT code, 3 runs (98 to 102 atoms): 944 to 1,119 s each on 16 vCPUs (AMD EPYC).", "r²SCAN+rVV10 relaxation, perturbation theory and Allen–Feldman sums in our DFT code, 3 runs (98 to 102 atoms): 766 to 1,028 s each on 16 vCPUs (AMD EPYC)."]}